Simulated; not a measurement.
{"formula": "Ti4Ni2O", "space_group": "Fd-3m", "property": "formation and cohesive energy", "units": {"formation energy": "eV per atom", "cohesive energy": "eV per atom"}, "notes": ["The measured volume is a single paper's, mostly at room temperature, and other papers' can differ from it by 1 or 2%.", "These energies are for 0 K, without zero-point motion, and without spin–orbit coupling unless their method names it.", "The starting structure is a measured one from the Crystallography Open Database, with 28 atoms in the primitive cell.", "Each ground state has the lowest of a few collinear magnetic orders, which needn't be the real crystal's.", "A method without structure_from relaxed the crystal itself. Its time sums all of its runs on this crystal, with any search of magnetic orders. A method with structure_from starts from that ground state, whose runs its time leaves out, and so does one with relaxed_again_from, which then relaxes the crystal by its own method. Runs on elements and free atoms, which many crystals share, are mostly left out too. Machines differ, so like runs' times can differ severalfold. K-points are counted before symmetry."], "notes_on_several_methods": [{"methods": ["HSE06", "HSE06+D3", "HSEsol", "r²SCAN0", "r²SCANh"], "note": "Elemental Ni's magnetic order and energy are in doubt, since its d orbitals have several states. In our tests in HSE06, a ferromagnet of lower symmetry lay 0.05 eV per atom below the cubic one that was compared."}], "calculated": {"the local density approximation": [{"method": "LDA", "program": "our DFT code", "notes": ["Its PAW files were made for PBE, and in tests two programs' LDA formation energies typically differed by 0.01 eV per atom, and by 0.02 in oxides."], "values": {"formation energy": -1.214}, "volume_above_measured_percent": -6.8, "magnetic_order": "none", "vCPU_hours": 2.2, "longest_run": "Our DFT code, LDA single point (28 atoms, 5×5×5 k-mesh, spin-polarised, light settings): 2.5 min on 4 vCPUs (Intel Xeon)"}], "GGAs": [{"method": "BLYP", "program": "our DFT code", "values": {"formation energy": -1.087}, "volume_above_measured_percent": 3.4, "magnetic_order": "antiferromagnetic, undecided", "vCPU_hours": 2.2, "longest_run": "Our DFT code, BLYP single point with band energies (28 atoms, 6×6×6 k-mesh, bands at 29 k-points, spin-polarised): 1.8 min on 16 vCPUs (AMD EPYC)"}, {"method": "PBE", "program": "our DFT code", "values": {"formation energy": -1.068}, "volume_above_measured_percent": 0.0, "magnetic_order": "antiferromagnetic, undecided", "vCPU_hours": 2.6, "longest_run": "Our DFT code, PBE single point (28 atoms, 5×5×5 k-mesh, spin-polarised, light settings): 2.5 min on 16 vCPUs (Intel Xeon)"}, {"method": "PBEsol", "program": "our DFT code", "values": {"formation energy": -1.123}, "volume_above_measured_percent": -3.8, "magnetic_order": "antiferromagnetic, undecided", "vCPU_hours": 1.5, "longest_run": "Our DFT code, PBEsol single point (28 atoms, 7×7×7 k-mesh, spin-polarised): 3.9 min on 4 vCPUs (Intel Xeon)"}, {"method": "revPBE", "program": "our DFT code", "values": {"formation energy": -1.01}, "volume_above_measured_percent": 1.9, "magnetic_order": "antiferromagnetic, undecided", "vCPU_hours": 7.0, "longest_run": "Our DFT code, revPBE single point (28 atoms, 5×5×5 k-mesh, spin-polarised, light settings): 4.8 min on 16 vCPUs (AMD EPYC)"}, {"method": "RPBE", "program": "our DFT code", "values": {"formation energy": -0.999}, "volume_above_measured_percent": 2.6, "magnetic_order": "antiferromagnetic, undecided", "vCPU_hours": 6.2, "longest_run": "Our DFT code, RPBE single point (56 atoms, 108 k-points, spin-polarised): 2.7 min on 16 vCPUs (Intel Xeon)"}], "GGAs with dispersion forces": [{"method": "BEEF-vdW", "program": "VASP 6.6.1", "values": {"formation energy": -1.044}, "volume_above_measured_percent": 0.8, "magnetic_order": "antiferromagnetic, undecided"}, {"method": "optB86b-vdW", "program": "VASP 6.6.1", "values": {"formation energy": -1.139}, "volume_above_measured_percent": -2.3, "magnetic_order": "ferromagnetic, undecided"}, {"method": "optB88-vdW", "program": "VASP 6.6.1", "values": {"formation energy": -1.16}, "volume_above_measured_percent": -1.0, "magnetic_order": "ferromagnetic, undecided"}, {"method": "PBE+D3", "program": "our DFT code", "values": {"formation energy": -1.103}, "volume_above_measured_percent": -3.8, "magnetic_order": "antiferromagnetic, undecided", "vCPU_hours": 2.0, "longest_run": "Our DFT code, PBE+D3 single point (28 atoms, 5×5×5 k-mesh, spin-polarised, light settings): 81 s on 16 vCPUs (AMD EPYC)"}, {"method": "rev-vdW-DF2", "program": "VASP 6.6.1", "values": {"formation energy": -1.137}, "volume_above_measured_percent": -2.0, "magnetic_order": "ferromagnetic, undecided"}, {"method": "revPBE+D3", "program": "our DFT code", "values": {"formation energy": -1.084}, "volume_above_measured_percent": -5.4, "magnetic_order": "antiferromagnetic, undecided", "vCPU_hours": 1.7, "longest_run": "Our DFT code, revPBE+D3 single point with band energies (28 atoms, 7×7×7 k-mesh, bands at 47 k-points, spin-polarised): 5.2 min on 4 vCPUs (Intel Xeon)"}, {"method": "rVV10", "program": "VASP 6.6.1", "values": {"formation energy": -1.105}, "volume_above_measured_percent": 1.2, "magnetic_order": "ferromagnetic, undecided"}, {"method": "vdW-DF-cx", "program": "VASP 6.6.1", "values": {"formation energy": -1.135}, "volume_above_measured_percent": -3.3, "magnetic_order": "ferromagnetic, undecided"}, {"method": "vdW-DF2", "program": "VASP 6.6.1", "values": {"formation energy": -1.107}, "volume_above_measured_percent": 5.5, "magnetic_order": "antiferromagnetic, undecided"}, {"method": "vdW-DF3-opt2", "program": "VASP 6.6.1", "values": {"formation energy": -1.15}, "volume_above_measured_percent": -2.4, "magnetic_order": "ferromagnetic, undecided"}], "meta-GGAs": [{"method": "LAK", "program": "VASP 6.6.1", "values": {"formation energy": -1.088}, "volume_above_measured_percent": 2.8, "magnetic_order": "ferromagnetic", "notes_on_the_results": {"notes": ["Its formation energy is from ω-Ti (space group P6/mmm, ferrimagnetic in LAK, unlike the real metal; LAK puts this form 16 meV per atom lower than hcp Ti), ferromagnetic fcc Ni (space group Fm-3m) and O₂ molecules."]}}, {"method": "MS2", "program": "VASP 6.6.1", "notes": ["In our tests on magnetic metals, MS2's runs in VASP on one structure settled in states up to 0.17 eV per atom apart."], "values": {"formation energy": -1.1}, "volume_above_measured_percent": -1.8, "magnetic_order": "ferromagnetic, undecided"}, {"method": "revTPSS", "program": "VASP 6.6.1", "notes": ["In our tests this functional took one or more elements, which it isn't run on, to energies that seem too low by over 0.1 eV per atom. A compound could do the same."], "values": {"formation energy": -1.099}, "volume_above_measured_percent": -2.9, "magnetic_order": "antiferromagnetic, undecided"}, {"method": "r²SCAN", "program": "our DFT code", "values": {"formation energy": -1.146, "cohesive energy": 5.56}, "volume_above_measured_percent": -1.1, "magnetic_order": "ferromagnetic", "vCPU_hours": 38, "longest_run": "Our DFT code, r²SCAN single point (112 atoms, 32 k-points, spin-polarised, light settings): 48 min on 32 vCPUs (AMD EPYC)", "notes_on_the_results": {"notes": ["Its formation energy is from ω-Ti (space group P6/mmm, lower in r²SCAN than its usual form), ferromagnetic fcc Ni (space group Fm-3m) and O₂ molecules."]}}, {"method": "r²SCAN", "program": "VASP 6.6.1", "values": {"formation energy": -1.152, "cohesive energy": 5.54}, "volume_above_measured_percent": -1.2, "magnetic_order": "ferromagnetic, undecided", "notes_on_the_results": {"notes": ["Its formation energy is from ω-Ti (space group P6/mmm, lower in r²SCAN than its usual form), ferromagnetic fcc Ni (space group Fm-3m) and O₂ molecules."]}}, {"method": "r²SCAN+D3", "program": "our DFT code", "values": {"formation energy": -1.164}, "volume_above_measured_percent": -3.0, "magnetic_order": "ferromagnetic", "vCPU_hours": 32, "longest_run": "Our DFT code, r²SCAN+D3 single point (112 atoms, 32 k-points, spin-polarised, light settings): 39 min on 32 vCPUs (AMD EPYC)"}, {"method": "r²SCAN+D4", "program": "our DFT code", "values": {"formation energy": -1.157}, "volume_above_measured_percent": -1.9, "magnetic_order": "ferromagnetic", "vCPU_hours": 38, "longest_run": "Our DFT code, r²SCAN+D4 single point (112 atoms, 32 k-points, spin-polarised, light settings): 41 min on 32 vCPUs (AMD EPYC)"}, {"method": "r²SCAN+rVV10", "program": "our DFT code", "values": {"formation energy": -1.166, "cohesive energy": 5.79}, "volume_above_measured_percent": -2.1, "magnetic_order": "ferromagnetic", "vCPU_hours": 36, "longest_run": "Our DFT code, r²SCAN+rVV10 single point (112 atoms, 32 k-points, spin-polarised, light settings): 49 min on 32 vCPUs (AMD EPYC)", "notes_on_the_results": {"notes": ["Its formation energy is from ω-Ti (space group P6/mmm, lower in r²SCAN+rVV10 than its usual form), ferromagnetic fcc Ni (space group Fm-3m) and O₂ molecules."]}}], "hybrid functionals": [{"method": "HSE06", "program": "our DFT code", "values": {"formation energy": -1.1}, "volume_above_measured_percent": -1.5, "magnetic_order": "ferromagnetic, undecided", "vCPU_hours": 124, "longest_run": "Our DFT code, HSE06 relaxation (56 atoms, 16 k-points, spin-polarised, 6 steps): 2.0 h on 32 vCPUs (AMD EPYC)", "notes_on_the_results": {"notes": ["Its formation energy is from ω-Ti (space group P6/mmm, ferrimagnetic in the lowest state that our search found in HSE06, unlike the real metal; HSE06 puts this form 38 meV per atom lower than hcp Ti), fcc Ni (space group Fm-3m, antiferromagnetic in the lowest state that our search found in HSE06, unlike the real metal) and O₂ molecules."]}}, {"method": "HSE06+D3", "program": "our DFT code", "values": {"formation energy": -1.154}, "volume_above_measured_percent": -6.2, "magnetic_order": "ferromagnetic", "vCPU_hours": 153, "longest_run": "Our DFT code, HSE06+D3 single point (56 atoms, 16 k-points, spin-polarised): 2.6 h on 32 vCPUs (AMD EPYC)", "notes_on_the_results": {"notes": ["Its formation energy is from ω-Ti (space group P6/mmm, ferrimagnetic in the lowest state that our search found in HSE06+D3, unlike the real metal; HSE06+D3 puts this form 37 meV per atom lower than hcp Ti), ferromagnetic fcc Ni (space group Fm-3m) and O₂ molecules."]}}, {"method": "HSEsol", "program": "our DFT code", "values": {"formation energy": -1.161}, "volume_above_measured_percent": -4.2, "magnetic_order": "ferromagnetic, undecided", "vCPU_hours": 135, "longest_run": "Our DFT code, HSEsol relaxation (56 atoms, 16 k-points, spin-polarised, 7 steps): 2.1 h on 32 vCPUs (Intel Xeon)", "notes_on_the_results": {"notes": ["Its formation energy is from ω-Ti (space group P6/mmm, ferrimagnetic in the lowest state that our search found in HSEsol, unlike the real metal; HSEsol puts this form 27 meV per atom lower than hcp Ti), ferromagnetic fcc Ni (space group Fm-3m) and O₂ molecules."]}}, {"method": "r²SCAN0", "program": "our DFT code", "values": {"formation energy": -1.123}, "volume_above_measured_percent": -1.8, "magnetic_order": "ferromagnetic", "vCPU_hours": 178, "longest_run": "Our DFT code, r²SCAN0 relaxation (56 atoms, 16 k-points, spin-polarised, 7 steps): 2.9 h on 32 vCPUs (AMD EPYC)", "notes_on_the_results": {"notes": ["Its formation energy is from ω-Ti (space group P6/mmm, ferrimagnetic in the lowest state that our search found in r²SCAN0, unlike the real metal; r²SCAN0 puts this form 99 meV per atom lower than hcp Ti), fcc Ni (space group Fm-3m, antiferromagnetic in the lowest state that our search found in r²SCAN0, unlike the real metal) and O₂ molecules."]}}, {"method": "r²SCANh", "program": "our DFT code", "values": {"formation energy": -1.157}, "volume_above_measured_percent": -1.6, "magnetic_order": "ferromagnetic, undecided", "vCPU_hours": 103, "longest_run": "Our DFT code, r²SCANh relaxation (56 atoms, 16 k-points, spin-polarised, 5 steps): 94 min on 32 vCPUs (AMD EPYC)", "notes_on_the_results": {"notes": ["Its formation energy is from ω-Ti (space group P6/mmm, ferrimagnetic in the lowest state that our search found in r²SCANh, unlike the real metal; r²SCANh puts this form 41 meV per atom lower than hcp Ti), ferromagnetic fcc Ni (space group Fm-3m) and O₂ molecules."]}}]}, "without_a_value": [{"methods": ["AM05 in VASP"], "why": "It ran, and gave no value of this that we count. Its report says: Elemental O couldn't be calculated in AM05, so there is no formation energy."}, {"methods": ["PBE+U in our DFT code"], "why": "Our set-up doesn't run it: PBE+U's Hubbard U and elements' energies were fitted to oxides, and don't hold in an alloy."}, {"methods": ["SCAN in VASP"], "why": "Our set-up doesn't run it."}, {"methods": ["OFR2 in VASP"], "why": "Our set-up doesn't run it."}]}